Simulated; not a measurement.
{"formula": "Y4NiAg3", "space_group": "P4/mmm", "property": "plasma frequency and Fermi velocity", "method": {"name": "r²SCAN", "program": "The DFT code and BoltzTraP2 26.3.1", "known_error": "In our tests on 28 metals, its plasma frequencies missed the measured ones by 13% in the median and were mostly too high, most of all in the magnets Fe and FeSn, at 1.7 and 2.6 times the measured."}, "notes": ["BoltzTraP2 interpolated the bands from 304 irreducible k-points. The sums over the Fermi surface are at 300 K, without spin–orbit coupling. The plasma frequency is Drude's, unscreened. All electrons are taken to have one mean free path λ, which isn't calculated. Correlations that make electrons heavier are left out."], "structure": {"cell": {"a": 3.535, "c": 14.474}, "sites": [["Y", "2g", 0, 0, 0.1116], ["Y", "2g", 0, 0, 0.3712], ["Ni", "1c", 0.5, 0.5, 0], ["Ag", "1d", 0.5, 0.5, 0.5], ["Ag", "2h", 0.5, 0.5, 0.2428]], "relaxed_in": "r²SCAN", "starting_structure": "a calculated one from the Alexandria database"}, "values": {"plasma_frequency_eV": 4.99, "rms_fermi_velocity_1e5_m_per_s": 5.77, "resistivity_times_mean_free_path_1e-16_ohm_m2": 11.8, "lowest_plasma_frequency_eV": 4.96, "highest_plasma_frequency_eV": 5.0, "resistivity_times_mean_free_path_along_best_axis_1e-16_ohm_m2": 11.4, "resistivity_times_mean_free_path_along_worst_axis_1e-16_ohm_m2": 12.8}, "ground_state": {"method": "r²SCAN", "program": "dft", "energy_above_hull_meV_per_atom": 26, "magnetic_order": "none"}, "notes_on_the_results": {"notes": ["The plasma frequency is 5.00 eV in the ab plane and 4.96 along c, with a root mean square of 4.99. On their own k-mesh, these sums have 0.65 states per eV and atom at the Fermi level.", "The resistivity times λ is 11.4 × 10⁻¹⁶ Ω m² in the ab plane and 12.8 along c, with a harmonic mean of 11.8."]}, "run_times": {"this_property": ["r²SCAN single point with band energies, 2 runs (8 atoms, 256 k-points): 13 s (bands at 128 k-points) and 15 s (bands at 56 k-points) on 4 vCPUs (AMD EPYC).", "r²SCAN single point with band energies, 3 runs (8 atoms, 256 k-points): from 11 s (bands at 304 k-points) to 15 s (bands at 320 k-points) on 16 vCPUs (AMD EPYC), summing to 38 s.", "BoltzTraP2, band interpolation and Boltzmann transport, 3 runs (8 atoms, 8 bands): from 7 s (56 irreducible k-points) to 8 s (304 irreducible k-points) on 4 vCPUs (Intel Xeon), summing to 22 s.", "Together these used 13 vCPU-minutes."]}}